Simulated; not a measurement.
{"formula": "CsMo(AsO4)2", "space_group": "P-1", "property": "effective masses", "method": {"name": "r²SCAN+U without spin–orbit coupling or phonons, as the bare bands' conductivity masses, averaged over each edge's carriers at 300 K", "program": "The DFT code and BoltzTraP2 26.3.1"}, "notes": ["A carrier's mass is the harmonic mean over directions.", "The distance to the next band is the least at one k-point, among the states within 0.1 eV of the edge.", "A density-of-states mass is that of one band with both spins which would hold as many carriers.", "The moments are held in their order, which a real crystal may have lost at 300 K. Another order, even of nearly the same energy, can halve or double a heavy mass.", "Values are capped at 50 mₑ. A heavier mass is only rough, and the interpolation's noise can make it far too light.", "These masses can depend strongly on the U, and with the same U two codes differed by a quarter in one of our tests. Real carriers in such a crystal may hop as small polarons, which are left out.", "Coordinates of k are in the reciprocal axes of the conventional cell.", "The remaining notes are on the crystal's structure and ground state.", "The gap in r²SCAN+U may be too narrow, but a U on Mo or W can also open a gap in a crystal that is really a metal.", "r²SCAN+U can choose the wrong magnetic order, or give one to a crystal that really has none.", "A U can give moments to a compound with one d electron that really has none, as it does the metal SrVO₃, and VO₂, whose ions really pair.", "With a U, an order of the d orbitals can distort a crystal far more than it really does."], "caution": "Some of these results are doubtful; see the notes after them.", "structure": {"cell": {"a": 5.044, "b": 5.055, "c": 9.377, "alpha": 90.13, "beta": 91.06, "gamma": 119.31}, "sites": [["Cs", "1a", 0, 0, 0], ["Mo", "1b", 0, 0, 0.5], ["As", "2i", 0.3497, 0.6644, 0.6915], ["O", "2i", 0.0755, 0.7281, 0.6112], ["O", "2i", 0.3089, 0.0443, 0.3602], ["O", "2i", 0.3128, 0.3411, 0.6164], ["O", "2i", 0.3216, 0.6544, 0.8645]], "relaxed_in": "r²SCAN+U (U = 2.7 eV on Mo)", "starting_structure": "a calculated one from the Alexandria database"}, "values": {"electron_mass_mₑ": 5.4, "electron_masses_by_direction_mₑ": {"at 8° from b": 2.3, "at 8° from the normal to the bc plane": 9.7, "along c": "over 50"}, "electron_density_of_states_mass_mₑ": 3.8, "effective_density_of_conduction_states_at_300_K_per_cm3": 1.9e+20, "conduction_bottom_at": "zone-boundary point k = (0.5, −0.5, 0)", "distance_to_the_next_conduction_band_of_its_spin_eV": 0.39, "distance_to_the_conduction_bottom_of_the_other_spin_eV": 0.52, "hole_mass_mₑ": 6.3, "hole_masses_by_direction_mₑ": {"at 4° from the normal to the ac plane": 3.4, "at 3° from a": 5.7, "along c": "over 50"}, "hole_density_of_states_mass_mₑ": 6.4, "effective_density_of_valence_states_at_300_K_per_cm3": 4.1e+20, "valence_top_at": "near k = (0.63, −0.35, 0.29)", "distance_to_the_next_valence_band_of_its_spin_eV": 1.05, "distance_to_the_valence_top_of_the_other_spin_eV": 1.13}, "ground_state": {"method": "r²SCAN+U", "program": "dft", "energy_above_hull_meV_per_atom": 39, "magnetic_order": "ferromagnetic", "kind_of_order_is_decided_in_this_method": false}, "notes_on_the_results": {"notes": ["Electrons, whose edge lies at the zone-boundary point k = (0.5, −0.5, 0): 2.26 mₑ at 8° from b, 9.71 at 8° from the normal to the bc plane and 170 along c, with a harmonic mean of 5.44. Their density-of-states mass, that of one band with both spins which would hold as many carriers as all their valleys do, is 3.83 mₑ. At the edge's own wavevector, the next band of its spin lies 0.55 eV higher. Among the states within 0.1 eV of the edge, that vertical distance falls to about 0.39 eV. The other spin's edge lies about 0.52 eV higher.", "Holes, whose edge lies at a point near k = (0.63, −0.35, 0.29): 3.41 mₑ at 4° from the normal to the ac plane, 5.68 at 3° from a and 230 along c, with a harmonic mean of 6.34. Their density-of-states mass, that of one band with both spins which would hold as many carriers as all their valleys do, is 6.42 mₑ. At the edge's own wavevector, the next band of its spin lies 1.28 eV lower. Among the states within 0.1 eV of the edge, that vertical distance falls to about 1.05 eV. The other spin's edge lies about 1.13 eV lower.", "The remaining notes are on the crystal's structure and ground state.", "The crystal's relaxation began in space group P-3 with 12 atoms in the primitive cell, and didn't keep that symmetry.", "The magnetic order is undecided, since the lowest states are too close to rank with confidence."], "on_the_method": {"known_error": "We have no test on magnets or on bands as narrow as its electrons' and holes', whose masses depend strongly on the functional and the U, and whose real carriers often hop as small polarons."}}, "run_times": {"this_property": ["r²SCAN+U single point with band energies, 5 runs (12 atoms, 224 k-points, spin-polarised): from 14 s (bands at 1 k-point) to 57 s (bands at 305 k-points) on 16 vCPUs (Intel Xeon), summing to 3.5 min.", "BoltzTraP2, band interpolation and Boltzmann transport (12 atoms, 3 bands, 397 irreducible k-points): 5 s on 4 vCPUs (AMD EPYC).", "Together these used 56 vCPU-minutes."]}}